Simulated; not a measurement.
{"formula": "BaY2O4", "space_group": "Cmcm", "property": "Seebeck coefficient against doping and temperature", "of": {"carriers": "holes"}, "method": {"name": "Boltzmann equation at a constant relaxation time, on HSE06's bands with spin–orbit coupling, as our own script fitted them to its levels and r²SCAN's", "program": "The DFT code and BoltzTraP2 26.3.1", "known_error": "In our only tests with gaps over 1 eV in r²SCAN, on three oxides and TiCoSb, whose gaps reach 2.2 eV, it fell short of all 14 measured coefficients, typically by a third. Our checks add no k-points between the lines that a note describes, so a value can occasionally be off by several times what they show, above all where many bands cross near an edge, as in a supercell."}, "notes": ["Each mass is that of one parabolic band with as many holes and the same conductivity or Seebeck coefficient.", "The values without an axis are for grains of all orientations side by side.", "While one sign of carrier conducts, the coefficient depends on how the relaxation time changes with energy, and not on its length. The second set of values has scattering in proportion to the density of states, which in doped crystals missed measurements by more, nearly always falling short, and sometimes had the wrong sign.", "Doping only moves the Fermi level in the static crystal's bands, which is crude at 10²¹ per cm³. Phonon drag and polarons are left out, and whether the crystal can be so doped or so heated isn't calculated.", "The remaining notes are on the crystal's structure and ground state.", "The gap in r²SCAN is typically 20 to 30% too narrow, by our tests."], "caution": "Some of these results are doubtful; see the notes after them.", "structure": {"cell": {"a": 3.429, "b": 11.31, "c": 11.411}, "sites": [["Ba", "4c", 0, 0.1124, 0.25], ["Y", "8f", 0, 0.3656, 0.0708], ["O", "4a", 0, 0, 0], ["O", "4c", 0, 0.44, 0.25], ["O", "8f", 0, 0.261, 0.6022]], "relaxed_in": "r²SCAN", "starting_structure": "a calculated one from the Alexandria database"}, "values": {"net_doping_per_cm3": [1e+18, 1e+19, 1e+20, 1e+21], "seebeck_coefficient_microvolt_per_K": {"300 K": [744, 546, 349, 168], "600 K": [822, 623, 425, 229], "900 K": [856, 658, 459, 261]}, "seebeck_coefficient_with_scattering_by_density_of_states_microvolt_per_K": {"300 K": [680, 482, 286, 115], "600 K": [783, 585, 387, 198], "900 K": [829, 630, 432, 237]}, "seebeck_coefficient_by_axis_microvolt_per_K": {"a": {"300 K": [752, 554, 357, 175], "600 K": [824, 626, 428, 231], "900 K": [852, 654, 455, 256]}, "b": {"300 K": [737, 539, 342, 160], "600 K": [814, 616, 418, 222], "900 K": [848, 650, 452, 254]}, "c": {"300 K": [738, 540, 344, 171], "600 K": [832, 634, 436, 242], "900 K": [885, 686, 488, 293]}}, "conductivity_over_relaxation_time_1e18_per_ohm_m_s": {"300 K": [0.0087, 0.086, 0.85, 7.7], "600 K": [0.0065, 0.065, 0.65, 6.1], "900 K": [0.0052, 0.052, 0.52, 5.0]}, "conductivity_over_relaxation_time_by_axis_1e18_per_ohm_m_s": {"a": {"300 K": [0.011, 0.11, 1.1, 11], "600 K": [0.0091, 0.091, 0.9, 8.6], "900 K": [0.0073, 0.073, 0.73, 7.0]}, "b": {"300 K": [0.011, 0.11, 1.1, 9.3], "600 K": [0.0076, 0.076, 0.75, 7.1], "900 K": [0.0059, 0.059, 0.59, 5.6]}, "c": {"300 K": [0.0037, 0.037, 0.36, 3.2], "600 K": [0.0028, 0.028, 0.28, 2.7], "900 K": [0.0025, 0.025, 0.25, 2.4]}}, "fermi_level_below_the_valence_band_top_eV": {"300 K": [-0.16, -0.1, -0.04, 0.03], "600 K": [-0.38, -0.26, -0.14, -0.02], "900 K": [-0.62, -0.44, -0.26, -0.08]}, "conductivity_mass_in_electron_masses": {"300 K": [3.3, 3.3, 3.3, 3.7], "600 K": [4.3, 4.3, 4.4, 4.6], "900 K": [5.4, 5.4, 5.4, 5.6]}, "seebeck_mass_in_electron_masses": {"300 K": [6.9, 7.0, 7.0, 7.2], "600 K": [6.3, 6.3, 6.3, 6.2], "900 K": [5.5, 5.5, 5.5, 5.3]}, "highest_power_factor_over_relaxation_time_1e10_W_per_m_K2_s": {"300 K": 22, "600 K": 32, "900 K": 34}, "doping_at_that_power_factor_per_cm3": {"300 K": 1e+21, "600 K": 1e+21, "900 K": 1e+21}, "seebeck_coefficient_at_that_power_factor_microvolt_per_K": {"300 K": 168, "600 K": 229, "900 K": 261}, "gap_of_these_bands_eV": 4.4}, "ground_state": {"method": "r²SCAN", "program": "dft", "energy_above_hull_meV_per_atom": 44, "magnetic_order": "none"}, "notes_on_the_results": {"notes": ["The bands are r²SCAN's, corrected by a fit to HSE06's own levels at 39 k-points. Near the edges the fit misses a point that is left out of it by about 3 meV, on average.", "The bands have a gap of 4.40 eV, against a gap of 3.42 eV in r²SCAN with spin–orbit coupling.", "Within 0.3 eV of their top, the valence bands have maxima at the zone-boundary point k = (0, 1, 0.5) (one valley, shared by 2 bands), at a point near k = (0.23, 0.01, 0.5) (2 valleys), at a point near k = (0.24, 0, 0.5) (2 valleys, 0.06 eV lower), at Γ (one valley, 0.14 eV lower) and further off at other points. Here k is in the reciprocal axes of the conventional cell. Valleys with a barrier of under 15 meV between them count as one. Where two bands cross, the interpolation can make the crossing look like a valley.", "The sums count the calculated bands' states within 1.2 eV of the band edges, with BoltzTraP2's limit on the Fermi function's argument (fd._FD_XMAX) set to 60. For the second set, our script finds the mean squared velocity at each energy in bins of 0.005 meV, on up to eight randomly shifted k-meshes.", "BoltzTraP2 interpolated the bands from 846 k-points that symmetry leaves distinct, and misses further points near the edges by about 1 meV. The crystal's lattice planes lie up to 11.4 Å apart, so each k-point near a band edge was put on a line of 16 across the zone, at right angles to those planes. As a check, the sums were repeated with lines of half as many, and with a Fourier series that is smoother from one line to the next, each time with other random shifts. That changes the given tables of Seebeck coefficients and conductivities by 2% or less, with a coefficient's size taken as at least 86 μV/K and at most 500.", "The highest power factor is sought among the dopings of 10¹⁷ to 10²¹ per cm³ that give the coefficient the carriers' own sign, and leave the Fermi level within 0.5 eV of the gap. At 300, 600 and 900 K it is still rising at one of those limits.", "The remaining notes are on the crystal's structure and ground state.", "The crystal lies 44 meV per atom above another structure of this formula, one from the Materials Project in space group Pnma."]}, "run_times": {"this_property": ["r²SCAN+SOC single point with band energies, 7 runs (14 atoms, 48 k-points): from 12 s (bands at 4 k-points) to 87 s (bands at 69 k-points) on 16 vCPUs, summing to 3.2 min.", "Gaussian-process model of a hybrid's correction to the bands, 3 runs: 1 to 3 s each on 4 vCPUs (AMD EPYC), summing to 6 s.", "HSE06+SOC single point with band energies, 2 runs (14 atoms, 20 k-points, light settings): 59 s (bands at 12 k-points) and 75 s (bands at 18 k-points) on 16 vCPUs (AMD EPYC).", "r²SCAN+SOC single point with band energies, 5 runs (14 atoms, 48 k-points): from 35 s (bands at 132 k-points) to 1.7 min (bands at 131 k-points) on 16 vCPUs (Intel Xeon), summing to 6.2 min.", "BoltzTraP2, band interpolation and Boltzmann transport, 3 runs (14 atoms, 14 bands): from 25 s (460 irreducible k-points) to 31 s (846 irreducible k-points) on 4 vCPUs (AMD EPYC), summing to 83 s.", "BoltzTraP2, band interpolation and search for valleys (14 atoms, 14 bands, 195 irreducible k-points): 3 s on 4 vCPUs (AMD EPYC).", "Together these used 3.2 vCPU-hours."]}}